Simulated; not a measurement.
{"formula": "FeAlF5", "space_group": "Immm", "property": "surface energy and band edges", "of": {"face": "(0 1 1)", "termination": "half a plane of Fe, with F at 0.99 Å beneath it as cut"}, "method": {"name": "r²SCAN+U (U = 2.5 eV on Fe) on a slab", "program": "dft"}, "notes": ["Those differ slightly, which adds to the error of any difference between the runs, and can by itself fail a check.", "The cut leaves half of one plane on each side, and a face that ends in a whole plane can have very different values.", "The cut breaks 17.3 Fe–F (1.95 to 2.20 Å) bonds per nm², for the two new faces together.", "The slab is bare and stoichiometric. A learned potential (PET-OMat) chose its cut and starting positions, from which r²SCAN+U relaxed it, with its middle held.", "The remaining notes are on the crystal's structure and ground state.", "In our tests on five chlorides and bromides, the gap in r²SCAN with a U was up to 1.5 eV too narrow. We have tested no fluoride, whose gap may be several eV too narrow.", "r²SCAN+U can choose the wrong magnetic order, or give one to a crystal that really has none."], "caution": "Some of these results are doubtful; see the notes after them.", "structure": {"cell": {"a": 3.564, "b": 6.205, "c": 7.476}, "sites": [["Fe", "2a", 0, 0, 0], ["Al", "2c", 0.5, 0.5, 0], ["F", "2d", 0.5, 0, 0.5], ["F", "4h", 0, 0.2926, 0.5], ["F", "4i", 0, 0, 0.2605]], "relaxed_in": "r²SCAN+U (U = 2.5 eV on Fe)", "starting_structure": "a measured one from the Crystallography Open Database", "slab": {"atoms": 84, "thickness_A": 14.3, "surface_cell": {"a": 5.17, "b": 13.38, "gamma": 91.1}}}, "values": {"surface_energy_J_per_m2": null, "ionisation_energy_eV": null, "electron_affinity_eV": null}, "ground_state": {"method": "r²SCAN+U", "program": "dft", "energy_above_hull_meV_per_atom": 16, "magnetic_order": "antiferromagnetic"}, "notes_on_the_results": {"notes": ["More than 3.5 Å below the face, neighbouring atoms move 0.5 Å against each other as the slab relaxes, so it may no longer be a piece of this crystal. So its figures are unreliable, and none is given as a value.", "In the slab, the orbitals that have a U started from the crystal's own filling. The free atoms were slightly shaken. Some or all of the outer Fe ions ended in another filling than the crystal's. The outer ions' other fillings weren't searched, and one may lie lower."], "on_the_method": {"known_error": "None applies, since it gives no value."}}, "run_times": {"this_property": ["The learned potential PET-OMat, first guess at the structure, which DFT may not use (14 atoms): 7 s on 4 vCPUs (Intel Xeon).", "The learned potential PET-OMat, screening and relaxations of candidate slabs, 4 runs: from 75 s (at most 96 atoms, 1 face) to 8.8 min (at most 96 atoms, 12 faces) on 16 vCPUs, summing to 16 min.", "r²SCAN+U relaxation in a fixed cell, with its SCF unconverged, 3 runs (spin-polarised, cell with vacuum): from 8.8 min (42 atoms, 12 k-points) to 13 min (56 atoms, 9 k-points, 3 steps) on 16 vCPUs (AMD EPYC), summing to 33 min.", "r²SCAN+U relaxation in a fixed cell, 3 runs (spin-polarised, cell with vacuum): from 13 min (42 atoms, 12 k-points, 7 steps) to 50 min (56 atoms, 8 k-points, 10 steps) on 32 vCPUs (AMD EPYC), summing to 95 min.", "r²SCAN+U single point, 4 runs (spin-polarised): from 11 s (14 atoms, 72 k-points) to 1.7 min (56 atoms, 9 k-points, cell with vacuum) on 4 vCPUs, summing to 2.7 min.", "r²SCAN+U single point, 11 runs (spin-polarised): from 16 s (28 atoms, 48 k-points) to 8.1 min (70 atoms, 12 k-points, cell with vacuum) on 16 vCPUs (AMD EPYC), summing to 16 min.", "r²SCAN+U relaxation in a fixed cell (14 atoms, 72 k-points, spin-polarised, 6 steps): 4 s on one H100 GPU.", "r²SCAN+U relaxation in a fixed cell, 6 runs (spin-polarised): from 21 s (14 atoms, 72 k-points, 5 steps) to 18 min (84 atoms, 8 k-points, cell with vacuum, 11 steps) on 16 vCPUs (AMD EPYC), summing to 32 min.", "r²SCAN+U relaxation in a fixed cell (28 atoms, 32 k-points, spin-polarised, 8 steps): 2.6 min on 4 vCPUs (Intel Xeon 6975P-C).", "r²SCAN+U single point with band energies, 3 runs (spin-polarised, cell with vacuum): from 3.0 min (70 atoms, 12 k-points, bands at 29 k-points) to 3.3 min (84 atoms, 8 k-points, bands at 22 k-points) on 16 vCPUs (AMD EPYC), summing to 9.4 min.", "r²SCAN+U single point with band energies (14 atoms, 45 k-points, bands at 1 k-point, spin-polarised): 9 s on 4 vCPUs (AMD EPYC).", "HSE06 single point with band energies (14 atoms, 45 k-points, bands at 3 k-points, spin-polarised): 27 s on 16 vCPUs (AMD EPYC).", "HSE06 single point, 3 runs (spin-polarised, cell with vacuum): from 17 min (42 atoms, 6 k-points) to 94 min (56 atoms, 6 k-points) on 16 vCPUs (AMD EPYC), summing to 2.6 h.", "Together these used 122 vCPU-hours and 4 s of an H100.", "These runs were for 4 cuts of its faces together."]}}